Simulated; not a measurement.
{"formula": "AgPd2Rh3Se8", "space_group": "R3m", "property": "optical response and colour of a metal", "method": {"name": "r²SCAN", "program": "dft", "known_error": "In our tests on 21 metals, its reflectance near 633 nm missed the measured one by 4 percentage points in the median, but by 19 to 28 in copper, TiN and AuAl₂, and in an earlier test by 38 in VN."}, "notes": ["The spectrum is that of independent particles, without local fields or spin–orbit coupling. The free electrons' damping isn't calculated, but taken as 0.1 eV. The transitions between bands are smeared by 0.1 eV, and their lifetimes, which would smooth peaks and dips, are left out.", "A reflectance is a flat surface's at normal incidence, and the colour is that of its mirror reflection in daylight. They and ε are means over polarisations. The film is free-standing and has that mean ε, and the sunlight is AM1.5G. The sphere is far smaller than the wavelength, and a value for a range is a mean over photon energy.", "The lowest plasmon is taken as the first energy at which ε₁ rises through zero with an ε₂ under 2, or under 5 if that zero is sharp. The strongest peak of energy loss can lie far higher. Over 8 eV ε₁ often grazes zero, so the plasmon can be many eV wide, and another zero could have counted. Its energy hasn't been tested against measurement."], "structure": {"cell": {"a": 7.405, "c": 18.416}, "sites": [["Ag", "3a", 0, 0, 0], ["Pd", "3a", 0, 0, 0.2532], ["Pd", "3a", 0, 0, 0.6267], ["Rh", "9b", 0.1668, 0.8332, 0.4605], ["Se", "3a", 0, 0, 0.3894], ["Se", "3a", 0, 0, 0.862], ["Se", "9b", 0.148, 0.852, 0.7172], ["Se", "9b", 0.1809, 0.8191, 0.205]], "relaxed_in": "r²SCAN", "starting_structure": "a calculated one from the Alexandria database"}, "values": {"unscreened_plasma_energy_of_free_electrons_eV": 2.28, "least_unscreened_plasma_energy_over_polarisations_eV": 2.2, "polarisation_of_plasmon_and_onset": "none, as they are those of the mean ε", "lowest_plasmon_eV": 19.49, "interband_onset_eV": null, "reflectance_percent": {"450 nm": 47, "550 nm": 47, "633 nm": 44, "650 nm": 44}, "permittivity_at_633_nm": {"ε1": 7.3, "ε2": 15}, "interband_ε2": {"0.5 eV": 43, "0.75 eV": 16, "1 eV": 13, "1.25 eV": 18, "1.5 eV": 16, "2 eV": 15, "3 eV": 12, "5 eV": 4.3}, "colour_CIELAB": {"L*": 74, "a*": -1, "b*": -1, "C*": 2}, "sunlight_absorbed_by_an_opaque_piece_percent": 53, "daylight_through_a_10_nm_film_percent": 27, "width_of_hyperbolic_range_eV": 0.0, "absorption_of_a_small_sphere_in_water_um2_per_um3": {"400 to 700 nm": 15, "700 to 1350 nm": 5.4}, "mean_interband_ε2_from_800_to_2500_nm": 19}, "ground_state": {"method": "r²SCAN", "program": "dft", "energy_above_hull_meV_per_atom": 25, "magnetic_order": "none"}, "notes_on_the_results": {"notes": ["The free electrons' plasma energy is 2.28 eV (2.3 across c and 2.2 along c). The mean ε₁ first rises through zero at 0.33 eV, but with an ε₂ of 45 that is too damped to count as a plasmon. The lowest zero that is sharp, or has little loss, is the plasmon at 19.49 eV.", "Up to 8 eV, the mean ε₂ of the transitions between bands has local peaks of 44 at 0.4 eV, 18 at 1.3 eV and 4.9 at 6.7 eV. It is already over 1 at 0.3 eV, the lowest energy that is looked at, so no onset is given. A clear window, in which it stays under 1 just above the plasmon, is looked for only where the plasmon lies under 5 eV.", "Between 0.5 and 5 eV, a small sphere of it in water absorbs with its most prominent peak at 4.96 eV, where its cross-section for each volume is 83 μm² per μm³ and ε is −0.78 + 3.9i for the polarisation that absorbs most. The sphere's plasmon needs ε₁ near −3.5 and a small ε₂.", "From 3.55 eV to 4.94 eV, ε₁ is negative for one polarisation and positive for another, and that is the widest of several such stretches. But to count as hyperbolic it has to be larger in size than ε₂ in both, and no such range is 0.05 eV wide. Within that stretch it comes nearest at 4.36 eV, where ε is −1.7 + 5.8i across c and 1.4 + 6.1i along c."]}, "run_times": {"this_property": ["r²SCAN single point with independent-particle optics (14 atoms, 6×6×6 k-mesh, 226 bands, k·p interpolation between the k-points): 4.3 min on 4 vCPUs (Intel Xeon)."]}}